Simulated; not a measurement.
{"formula": "KLaO2", "space_group": "R-3m", "property": "Seebeck coefficient against doping and temperature", "of": {"carriers": "electrons"}, "method": {"name": "Boltzmann equation at a constant relaxation time, on r²SCAN's bands with spin–orbit coupling", "program": "The DFT code and BoltzTraP2 26.3.1", "known_error": "In our only tests with gaps over 1 eV in r²SCAN, on three oxides and TiCoSb, whose gaps reach 2.2 eV, it fell short of all 14 measured coefficients, typically by a third."}, "notes": ["BoltzTraP2 interpolated the bands from 142 k-points that symmetry leaves distinct, and misses further points near the edges by about 1 meV.", "Each mass is that of one parabolic band with as many electrons and the same conductivity or Seebeck coefficient.", "The values without an axis are for grains of all orientations side by side.", "While one sign of carrier conducts, the coefficient depends on how the relaxation time changes with energy, and not on its length. The second set of values has scattering in proportion to the density of states, which in doped crystals missed measurements by more, nearly always falling short, and sometimes had the wrong sign.", "Doping only moves the Fermi level in the static crystal's bands, which is crude at 10²¹ per cm³. Phonon drag and polarons are left out, and whether the crystal can be so doped or so heated isn't calculated.", "The remaining notes are on the crystal's structure and ground state.", "The gap in r²SCAN is typically 20 to 30% too narrow, by our tests."], "caution": "Some of these results are doubtful; see the notes after them.", "structure": {"cell": {"a": 3.717, "c": 18.651}, "sites": [["K", "3a", 0, 0, 0], ["La", "3b", 0, 0, 0.5], ["O", "6c", 0, 0, 0.2311]], "relaxed_in": "r²SCAN", "starting_structure": "a measured one from the Crystallography Open Database"}, "values": {"net_doping_per_cm3": [1e+18, 1e+19, 1e+20, 1e+21], "seebeck_coefficient_microvolt_per_K": {"300 K": [-574, -376, -188, -56], "600 K": [-665, -467, -272, -107], "900 K": [-719, -521, -325, -146]}, "seebeck_coefficient_with_scattering_by_density_of_states_microvolt_per_K": {"300 K": [-523, -327, -147, -33], "600 K": [-614, -416, -224, -68], "900 K": [-665, -467, -272, -98]}, "seebeck_coefficient_by_axis_microvolt_per_K": {"a": {"300 K": [-573, -376, -188, -56], "600 K": [-664, -466, -272, -106], "900 K": [-719, -520, -324, -145]}, "c": {"300 K": [-574, -377, -189, -56], "600 K": [-665, -467, -273, -107], "900 K": [-720, -522, -326, -147]}}, "conductivity_over_relaxation_time_1e18_per_ohm_m_s": {"300 K": [0.033, 0.33, 3.3, 31], "600 K": [0.032, 0.32, 3.2, 30], "900 K": [0.031, 0.31, 3.1, 29]}, "conductivity_over_relaxation_time_by_axis_1e18_per_ohm_m_s": {"a": {"300 K": [0.029, 0.29, 2.9, 27], "600 K": [0.028, 0.28, 2.8, 27], "900 K": [0.027, 0.27, 2.7, 26]}, "c": {"300 K": [0.041, 0.41, 4.1, 38], "600 K": [0.04, 0.4, 3.9, 37], "900 K": [0.038, 0.38, 3.8, 36]}}, "fermi_level_above_the_conduction_band_bottom_eV": {"300 K": [-0.11, -0.05, 0.02, 0.18], "600 K": [-0.27, -0.15, -0.02, 0.17], "900 K": [-0.46, -0.28, -0.09, 0.15]}, "conductivity_mass_in_electron_masses": {"300 K": [0.85, 0.85, 0.85, 0.91], "600 K": [0.88, 0.88, 0.88, 0.93], "900 K": [0.91, 0.91, 0.92, 0.96]}, "seebeck_mass_in_electron_masses": {"300 K": [1.9, 1.9, 1.9, 1.9], "600 K": [1.9, 1.9, 1.9, 1.9], "900 K": [1.9, 1.9, 1.9, 2.0]}, "highest_power_factor_over_relaxation_time_1e10_W_per_m_K2_s": {"300 K": 13, "600 K": 35, "900 K": 62}, "doping_at_that_power_factor_per_cm3": {"300 K": 2e+20, "600 K": 7e+20, "900 K": 1e+21}, "seebeck_coefficient_at_that_power_factor_microvolt_per_K": {"300 K": -132, "600 K": -132, "900 K": -146}, "gap_of_these_bands_eV": 4.16}, "ground_state": {"method": "r²SCAN", "program": "dft", "energy_above_hull_meV_per_atom": 0, "magnetic_order": "none"}, "notes_on_the_results": {"notes": ["The bands have a gap of 4.16 eV, against a gap of 4.24 eV without spin–orbit coupling. r²SCAN puts empty f bands too low and filled ones too high, so these results would be unreliable if the narrow f bands of La lay near a band edge, which this calculation doesn't tell.", "Within 0.3 eV of their bottom, the conduction bands have minima at the zone-boundary point k = (0, 0.5, 1) (3 valleys). Here k is in the reciprocal axes of the conventional cell. Valleys with a barrier of under 15 meV between them count as one.", "The highest power factor is sought among the dopings of 10¹⁷ to 10²¹ per cm³ that give the coefficient the carriers' own sign, and leave the Fermi level within 0.5 eV of the gap. At 900 K it is still rising at one of those limits."]}, "run_times": {"this_property": ["r²SCAN+SOC single point with band energies, 3 runs (4 atoms, 108 k-points): from 7 s (bands at 26 k-points) to 15 s (bands at 58 k-points) on 4 vCPUs (Intel Xeon), summing to 31 s.", "BoltzTraP2, band interpolation and Boltzmann transport (4 atoms, 7 bands, 142 irreducible k-points): 8 s on 4 vCPUs (AMD EPYC).", "BoltzTraP2, band interpolation and search for valleys (4 atoms, 7 bands, 142 irreducible k-points): 4 s on 4 vCPUs (AMD EPYC).", "Together these used 2.9 vCPU-minutes."]}}